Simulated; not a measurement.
{"formula": "PON", "space_group": "P3_2", "property": "orbital make-up of the electronic states", "method": {"name": "r²SCAN, with Löwdin's projections of the states", "program": "our DFT code", "known_error": "In our tests on 61 crystals, our DFT code and VASP agreed within 0.05 eV on a centre and 1 point on a share nine times in ten, but another choice of orbitals often changes a share by 10 to 60% of itself, and typically moves a centre by 0.1 eV, or by 0.3 for an early metal's d and 0.7 for a metal's p."}, "notes": ["Our DFT code projects the states on free atoms' orbitals, made orthogonal by Löwdin's method, and our own script averages over energy, so counts and shares are approximate.", "A shell's centre is the mean energy of the middle 80% of its filled states, over all its element's atoms, and its marks are the means around their 10% and 90% points. Its count includes its share of the bonds, so a formally empty shell has one too.", "Energies are from the valence-band top, and states are counted down to −12 eV. A shell may have gaps between its marks, so its centre is a mean and needn't be a level. Weight in a distant band can pull a mark far out, and the centre too.", "The shares of the highest filled and the lowest empty state are means over any states that are degenerate with them. Those within 0.3 eV can differ, since a flatter band nearby can outweigh that state.", "The remaining notes are on the crystal's structure and ground state.", "The gap in r²SCAN is typically 20 to 30% too narrow, by our tests."], "caution": "Some of these results are doubtful; see the notes after them.", "structure": {"cell": {"a": 4.713, "c": 5.229}, "sites": [["P", "3a", 0.0132, 0.4722, 0], ["O", "3a", 0.4255, 0.2856, 0.4344], ["N", "3a", 0.12, 0.7333, 0.2167]], "relaxed_in": "r²SCAN", "starting_structure": "a calculated one from the Alexandria database"}, "values": {"filled_shells": {"P 3p": {"electrons_per_atom": 1.3, "centre_eV": -7.15, "lower_mark_eV": -10.4, "upper_mark_eV": -2.0}, "O 2p": {"electrons_per_atom": 4.8, "centre_eV": -5.0, "lower_mark_eV": -9.7, "upper_mark_eV": -2.3}, "N 2p": {"electrons_per_atom": 4.4, "centre_eV": -2.82, "lower_mark_eV": -8.1, "upper_mark_eV": -0.3}}, "shares_within_0.3_eV_of_the_valence_band_top_percent": {"N 2p": 82, "O 2p": 12, "P 3p": 2, "the rest": 4}, "shares_within_0.3_eV_of_the_conduction_band_bottom_percent": {"P 3p": 44, "N 2p": 6, "O 2p": 4, "the rest": 46}, "shares_of_the_highest_filled_state_percent": {"N 2p": 85, "O 2p": 9, "P 3p": 1, "the rest": 4}, "shares_of_the_lowest_empty_state_percent": {"P 3p": 46, "O 2p": 4, "N 2p": 4, "the rest": 46}}, "ground_state": {"method": "r²SCAN", "program": "our DFT code", "energy_above_hull_meV_per_atom": 27, "magnetic_order": "none"}, "notes_on_the_results": {"notes": ["What a shell has below the lowest energy that is counted, as in the 2s bands of N, O and F, is left out, so its count can be short. That limit may run through a band here, so the marks and centres of P 3p may depend on it.", "The rest of the states lies in shells that aren't named, such as most elements' outer s, or in no orbital, as between the atoms. At the conduction-band bottom it is so large that the named shells are a poor description.", "The remaining notes are on the crystal's structure and ground state.", "The crystal lies 27 meV per atom above another structure of this formula, one from the Materials Project in space group I2_12_12_1."]}, "run_times": {"this_property": ["Our DFT code, r²SCAN single point with density of states (9 atoms, 180 k-points, 2,156-point k-mesh for the density of states): 16 s on 16 vCPUs (AMD EPYC)."]}}